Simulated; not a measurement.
{"formula": "In3SbS2", "space_group": "Pmn2_1", "property": "Bader charges", "method": {"name": "r²SCAN+rVV10, with Bader's analysis of the density", "program": "our DFT code", "known_error": "In our tests on over 100 crystals, our DFT code's and VASP's mean charges of an element differed by 0.01 e in the median, and by about 0.3 e at most, in perchlorates, where our DFT code's match a calculation with all the electrons."}, "notes": ["Sites are numbered by element in the order of the structure's list, and are given only where an element's atoms differ by 0.05 e or more.", "A Bader charge is not an oxidation state: in a salt it's usually smaller, and in an alloy it also counts how the atoms share the space.", "Our own script averages the atoms' charges, and gives any maximum of the density on a bond between two like atoms of a non-metal or metalloid to those atoms.", "Electrons between the atoms, as in an electride, count as an atom's unless the density has a maximum there.", "The values leave out spin–orbit coupling."], "values": {"mean_charges_e": {"In": 0.84, "Sb": -0.44, "S": -1.04}, "charges_of_unlike_sites_e": {"In1": 0.99, "In2": 0.91, "In3": 0.63}, "mean_basin_volumes_Å3": {"In": 20.9, "Sb": 31.1, "S": 26.7}}, "structure": {"cell": {"a": 4.13, "b": 17.005, "c": 4.192}, "sites": [["In", "2a", 0, 0.0777, 0], ["In", "2a", 0, 0.4223, 0.0525], ["In", "2a", 0, 0.7422, 0.0868], ["Sb", "2a", 0, 0.2458, 0.091], ["S", "2a", 0, 0.5788, 0.0844], ["S", "2a", 0, 0.9282, 0.0879]], "relaxed_in": "r²SCAN+rVV10", "starting_structure": "a calculated one from the Alexandria database"}, "ground_state": {"method": "r²SCAN+rVV10", "program": "our DFT code", "energy_above_hull_meV_per_atom": 101, "magnetic_order": "none"}, "run_times": {"this_property": ["Our DFT code, r²SCAN+rVV10 single point with Bader charges (12 atoms, 288 k-points): 21 s on 16 vCPUs (AMD EPYC)."]}}